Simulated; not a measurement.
{"formula": "Cu3Au2Zn3", "space_group": "Pmmm", "property": "optical response and colour of a metal", "method": {"name": "r²SCAN", "program": "dft", "known_error": "In our tests on 21 metals, its reflectance near 633 nm missed the measured one by 4 percentage points in the median, but by 19 to 28 in copper, TiN and AuAl₂, and in an earlier test by 38 in VN."}, "notes": ["The spectrum is that of independent particles, without local fields or spin–orbit coupling. The free electrons' damping isn't calculated, but taken as 0.1 eV. The transitions between bands are smeared by 0.1 eV, and their lifetimes, which would smooth peaks and dips, are left out.", "A reflectance is a flat surface's at normal incidence, and the colour is that of its mirror reflection in daylight. They and ε are means over polarisations. The film is free-standing and has that mean ε, and the sunlight is AM1.5G. The sphere is far smaller than the wavelength, and a value for a range is a mean over photon energy. The dip is the lowest clear local minimum from 390 to 750 nm, and its place is only rough.", "r²SCAN puts the filled d bands of Cu and Au too high, so any transitions from them begin too low, in a true metal by some tenths of an eV.", "The lowest plasmon is taken as the first energy at which ε₁ rises through zero with an ε₂ under 2, or under 5 if that zero is sharp."], "values": {"unscreened_plasma_energy_of_free_electrons_eV": 8.74, "least_unscreened_plasma_energy_over_polarisations_eV": 8.63, "polarisation_of_plasmon_and_onset": "none, as they are those of the mean ε", "lowest_plasmon_eV": null, "interband_onset_eV": null, "reflectance_percent": {"450 nm": 56, "550 nm": 58, "633 nm": 84, "650 nm": 87}, "permittivity_at_633_nm": {"ε1": -12, "ε2": 4.3}, "dip_in_reflectance": {"wavelength_nm": 460, "reflectance_percent": 56}, "interband_ε2": {"0.5 eV": 58, "0.75 eV": 21, "1 eV": 8.1, "1.25 eV": 4.2, "1.5 eV": 2.6, "2 eV": 3.8, "3 eV": 9.8, "5 eV": 4.7}, "plasmonic_quality_−ε1/ε2_at_633_nm": 2.8, "colour_CIELAB": {"L*": 83, "a*": 12, "b*": 6, "C*": 13}, "sunlight_absorbed_by_an_opaque_piece_percent": 18, "daylight_through_a_10_nm_film_percent": 42, "width_of_hyperbolic_range_eV": 0.0, "absorption_of_a_small_sphere_in_water_um2_per_um3": {"400 to 700 nm": 22, "700 to 1350 nm": 0.8}, "mean_interband_ε2_from_800_to_2500_nm": 14}, "structure": {"cell": {"a": 3.855, "b": 3.84, "c": 7.47}, "sites": [["Cu", "1a", 0, 0, 0], ["Cu", "2s", 0.5, 0, 0.2474], ["Au", "2r", 0, 0.5, 0.2484], ["Zn", "1c", 0, 0, 0.5], ["Zn", "1f", 0.5, 0.5, 0], ["Zn", "1h", 0.5, 0.5, 0.5]], "relaxed_in": "r²SCAN", "starting_structure": "a calculated one from the Alexandria database"}, "ground_state": {"method": "r²SCAN", "program": "dft", "energy_above_hull_meV_per_atom": 15, "magnetic_order": "none"}, "notes_on_the_results": {"notes": ["The free electrons' plasma energy is 8.74 eV (8.7 along a, 8.6 along b and 8.9 along c). The mean ε₁ first rises through zero at 9.69 eV, but with an ε₂ of 2.2 that is too damped to count as a plasmon. With such a loss a zero counts only if its width is under a fifth of its energy, and this one's width is 8.86 eV. The mean ε has no plasmon up to 22 eV.", "Up to 8 eV, the mean ε₂ of the transitions between bands has a local peak of 11 at 2.8 eV. It is already over 1 at 0.3 eV, the lowest energy that is looked at, so no onset is given.", "At 633 nm, depending on the polarisation, it reflects 83% along a, 82% along b and 86% along c, a contrast of 4 points.", "The absorption of a small sphere of it in water has no strong, clear peak between 0.5 and 5 eV, but rises to 103 μm² per μm³ by 5 eV. The sphere's plasmon needs ε₁ near −3.5 and a small ε₂."]}, "run_times": {"this_property": ["r²SCAN single point with independent-particle optics (8 atoms, 512 k-points, 103 bands, k·p interpolation between the k-points): 1.7 min on 4 vCPUs (AMD EPYC)."]}}